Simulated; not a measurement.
{"formula": "SrFeN2", "space_group": "P-1", "property": "relaxed structure and formation energy", "method": {"name": "r²SCAN", "program": "dft", "known_error": "On compounds other than oxides and halides in our tests, it missed measured formation enthalpies by 0.06 eV per atom and volumes by 1.6% on average. Its competing phases and elements may have used any of our builds. Put on one zero, their energies agreed within 0.13 meV per atom in nine of ten, but about one magnetic run in fifty ended in another state."}, "notes": ["A learned potential took the relaxation's first steps, and DFT finished it. No distortion of lower symmetry was looked for, except any that an order of spins or orbitals brings, so the crystal may be unstable against one.", "The hull is built from a list of measured and predicted phases of these elements, in the same method. Most of those were relaxed by a learned potential and then loosely by DFT, which in a few left the potential's cell as it was.", "In our tests the cohesive energies of 22 transition metals missed by 0.4 eV per atom on average, and a compound carries its elements' errors in proportion.", "A label such as Sr1 counts that element's sites, in the structure's order.", "Its gap is called direct or indirect in the zone of the magnetic cell, which is twice as large as the crystal's primitive cell and folds its bands.", "r²SCAN can choose the wrong magnetic order, or give one to a crystal that really has none."], "caution": "Some of these results are doubtful; see the notes after them.", "values": {"formation_energy_eV_per_atom": -0.567, "energy_above_hull_meV_per_atom": 36, "cohesive_energy_eV_per_atom": 4.58, "band_gap_eV": 0.35, "gap_is_direct": false, "least_direct_gap_eV": 0.42, "density_g_per_cm3": 4.96, "volume_Å3_per_atom": 14.36, "magnetic_order": "antiferromagnetic", "kind_of_order_is_decided_in_this_method": true, "net_moment_μB_per_formula_unit": 0.0, "dimensions_of_bonding": 3, "is_polar": false, "nearest_neighbours_Å": {"Fe–N": 1.74, "Sr–N": 2.51}, "neighbours": {"Sr1": "8 N at 2.56 to 3.24 Å and 1 Fe at 3.18 Å [2 more N at 3.87 to 3.97 Å]", "Sr2": "8 N at 2.51 to 3.06 Å and 1 Fe at 3.04 Å", "Fe1": "4 N at 1.74 to 1.85 Å and 1 Fe at 2.47 Å [FeN₄, with angles of 94 to 123°]", "Fe2": "4 N at 1.86 to 1.90 Å and 1 Fe at 2.42 Å [FeN₄, with angles of 100 to 124°]", "N1 and N4": "2 Fe at 1.77 to 1.89 Å (80 to 86° apart) and 4 Sr at 2.51 to 3.06 Å", "N2": "2 Fe at 1.76 and 1.90 Å (121° apart) and 4 Sr at 2.67 to 2.93 Å", "N3": "2 Fe at 1.74 and 1.86 Å (131° apart) and 4 Sr (1 at 2.65, 2 at 2.84 and 1 at 3.24 Å)"}, "shortest_distances_of_other_pairs_Å": {"Sr–Sr": 3.37}, "lowest_mixture_of_other_formulas": [{"formula": "Sr3Fe3N5", "space_group": "P-1", "share_of_atoms": 0.688, "formation_energy_eV_per_atom": -0.65, "structure_is_from": "the Materials Project"}, {"formula": "SrFeN3", "space_group": "Cmcm", "share_of_atoms": 0.312, "formation_energy_eV_per_atom": -0.498, "structure_is_from": "Alexandria"}], "energy_above_that_mixture_meV_per_atom": 36}, "structure": {"cell": {"a": 5.58, "b": 6.157, "c": 7.305, "alpha": 91.65, "beta": 90.92, "gamma": 113.63}, "sites": [["Sr", "2i", 0.1738, 0.3403, 0.4412], ["Sr", "2i", 0.3236, 0.6635, 0.9222], ["Fe", "2i", 0.0629, 0.1278, 0.8668], ["Fe", "2i", 0.4394, 0.8879, 0.3557], ["N", "2i", 0.0867, 0.1961, 0.1051], ["N", "2i", 0.096, 0.7209, 0.2527], ["N", "2i", 0.3739, 0.2508, 0.7774], ["N", "2i", 0.4093, 0.7813, 0.5951]], "relaxed_in": "r²SCAN", "before_relaxation": {"source": "a calculated one, made by putting other elements into a structure from the Materials Project or the Crystallography Open Database and relaxing it with the learned potential PET-OMat", "space_group": "Cmce", "cell": {"a": 5.657, "b": 10.93, "c": 7.388}, "sites": [["Sr", "8f", 0, 0.1606, 0.0578], ["Fe", "8f", 0, 0.0559, 0.6332], ["N", "8e", 0.25, 0.3961, 0.25], ["N", "8f", 0, 0.1145, 0.402]]}}, "notes_on_the_results": {"notes": ["The crystal's relaxation began in space group Cmce with 16 atoms in the primitive cell, and didn't keep that symmetry.", "Through its 8 N, each Sr shares faces with 6 Sr and 1 Fe, edges with 3 Fe, and corners with 4 Sr and 7 Fe. Through its 4 N, each Fe shares a face with 1 Sr, edges with 3 Sr and 1 Fe, and corners with 7 Sr and 2 Fe (Fe–N–Fe 121 to 131°).", "The formation energy is relative to fcc Sr (ferromagnetic in r²SCAN, unlike the real metal; the moments lower that metal by about 8 meV per Sr atom), ferromagnetic bcc Fe and N₂ molecules.", "Another structure of this formula, one from Alexandria in space group Cmce, lies 3 meV per atom above the crystal, which counts as a tie, and its volume is about 2% smaller.", "Without a U, the gap in r²SCAN of a compound with moments on an open d shell can be several times too narrow."]}, "run_times": {"relaxation_and_ground_state": ["The learned potential PET-OMat, first guess at the structure, which DFT may not use (16 atoms): 8 s on 4 vCPUs (AMD EPYC).", "r²SCAN single point, 11 runs: from 7 s (16 atoms, 160 k-points, light settings) to 76 s (32 atoms, 80 k-points, spin-polarised, light settings) on 4 vCPUs, summing to 6.8 min.", "r²SCAN single point, 17 runs (spin-polarised): from 6 s (16 atoms, 160 k-points, light settings) to 50 s (32 atoms, 210 k-points) on 16 vCPUs, summing to 5.3 min.", "r²SCAN single point, 2 runs (32 atoms, 96 k-points, spin-polarised): 3 s (light settings) and 4 s on one H100 GPU.", "r²SCAN relaxation, 4 runs (16 atoms, spin-polarised): from 51 s (192 k-points, 6 steps) to 1.9 min (192 k-points, 10 steps) on 4 vCPUs (Intel Xeon), summing to 5.3 min.", "r²SCAN relaxation, 7 runs (spin-polarised): from 20 s (16 atoms, 192 k-points, 6 steps) to 1.7 min (32 atoms, 90 k-points, 13 steps) on 16 vCPUs, summing to 4.7 min.", "r²SCAN relaxation (32 atoms, 96 k-points, spin-polarised, 5 steps): 4 s on one H100 GPU.", "r²SCAN single point, 5 runs (spin-polarised, light settings): from 12 s to 3.0 min (both of those: 16 atoms, 160 k-points) on 16 vCPUs, summing to 5.7 min.", "r²SCAN single point (16 atoms, 48 k-points, spin-polarised): 26 s on 4 vCPUs (Intel Xeon Platinum 8375C).", "r²SCAN relaxation, 2 runs (16 atoms, spin-polarised): 21 s (192 k-points, 8 steps) and 36 s (480 k-points, 2 steps) on 16 vCPUs.", "r²SCAN relaxation (16 atoms, 200 k-points, spin-polarised, 8 steps): 81 s on 4 vCPUs (Intel Xeon 6975P-C).", "r²SCAN single point with band energies (32 atoms, 96 k-points, bands at 180 k-points, spin-polarised): 93 s on 16 vCPUs (Intel Xeon 6975P-C).", "r²SCAN single point with band energies (32 atoms, 96 k-points, bands at 46 k-points, spin-polarised): 4 s on one H100 GPU.", "Together these used 5.8 vCPU-hours and 16 s of an H100."]}}